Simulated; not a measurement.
{"material": "amorphous SiO₂/largely crystalline HfO₂ with an oxide layer of 75% Zr and 25% La", "family": "dipole layers between amorphous silica and largely crystalline hafnia", "design": {"dopant": "La", "codopant": "Zr", "share": 75}, "added_cations_1e14_per_cm2": {"La": 1.81, "Zr": 5.44}, "method": "Learned potentials made this structure. NEP89 quenched the two films, and PET-MAD relaxed them, and then, with every mass set to 25 u, melted the middle of the stack at 5000 K, held it at 3200 K for 4.5 ps, cooled it to 1400 K in 9 ps and then to 100 K, and relaxed it. r²SCAN at 500 eV (PAW, Γ point, dipole correction) then relaxed it for up to 12 steps, towards 0.12 eV/Å. Atoms tagged 0 stayed where the potentials put them, and those tagged 2 moved as one body. The undoped stacks' and crystalline oxides' values were calculated beforehand in the DFT code, with the same PAW files. A threshold shift is the vacuum step of a blank, which is the same stack with a layer of HfO₂, less this stack's.", "check_against_measurements": "This method missed its check: for six elements, differences between mean shifts were 0.32 V off, where 0.25 was allowed and predicting no change gives 0.44. That supports a large change's direction, and not its size. The other quantities are unchecked. No measured shift was compared for Zr.", "limits": "There is no silicon channel, gate metal or fixed charge, and the layer was put at the interface by hand. The potentials have no explicit long-range electrostatics. PET-MAD's energies favour large dipoles more than r²SCAN's do, so it probably exaggerates differences between layers. The slab's free faces can set its gap. The melt's height is fixed by an assumed volume for each oxide, which the added thickness mostly repeats.", "note": "This is one small glass. Its step scatters from glass to glass by 0.6 to 1.2 V, depending on the layer, so only the mean of many is a prediction. A state's shares are as the DFT code divides it among the atoms, and another division would give other shares.", "zero_of_the_shifts": "The blank only adds HfO₂ to HfO₂, which should shift nothing, yet its vacuum step lies 0.26 ± 0.05 V from that of the stack with no layer, for an unknown cause. So the zero of these shifts is unsure by about that much, and those from the blank were mostly more negative than the measured ones. This layer's mean shift is negative from the blank and positive from the stack with no layer, so the calculation doesn't show which way it moves a threshold.", "threshold_shift_of_all_cells_V": {"mean": -0.254, "standard_error": 0.067, "cells": 128, "mean_from_the_stack_with_no_layer": 0.01}, "r2SCAN": {"vacuum_step_hafnia_less_silica_eV": -1.022, "slab_gap_eV": 4.073, "highest_filled_state_shares": {"O": 0.95, "Si": 0.0, "Hf": 0.04, "Zr": 0.0, "La": 0.0}, "lowest_empty_state_shares": {"O": 0.34, "Si": 0.01, "Hf": 0.13, "Zr": 0.49, "La": 0.03}, "threshold_shift_V": 0.006, "largest_force_left_eV_per_angstrom": 0.1, "dopants": {"La": {"effective_coordination_number": 4.44, "oxygen_bond_angstrom": 2.386, "share_of_its_oxygens_on_Si": 0.12, "share_of_its_oxygens_on_Hf": 0.75}, "Zr": {"effective_coordination_number": 5.38, "oxygen_bond_angstrom": 2.091, "share_of_its_oxygens_on_Si": 0.25, "share_of_its_oxygens_on_Hf": 0.75}}, "Si_O_Si_bridges": 43, "oxygens_on_one_Si": 10, "O_O_bonds": 0}, "structure_from_the_learned_potentials": {"cell_angstrom": [10.5, 10.5, 29.0], "elements": "O Si O O O Si Si Si Si O O Si O O O O Si O O O O O O Si O Si O O O O O Si O O O O Si O O Si O O Si O Si Si O O O Si Si Si Si O Si Si O Si O O O Si Si O O O O O O O O O O Hf O O O Hf Hf Hf O O O Hf O O O O Hf Hf Hf Hf O Hf Hf O O O O O Hf Hf O O O Hf Hf Hf O O O O O O O Hf O O O O O O O Hf O O Hf Hf Hf O O Hf O O O O Hf O O O O O O Hf Zr O La Zr Zr O O O O Zr O O Zr La O Zr O O O O O O O", "tags": "10011101111111000001100011010111011110101011100001010001110100000111000122221112212121111111212211222121222122221112111221121212211122112211221211111111111111111111111", "positions_angstrom": [[6.444, 0.657, 14.266], [4.524, 10.298, 5.698], [1.972, 4.996, 6.244], [3.699, 0.136, 9.782], [4.303, 9.487, 14.514], [6.83, 6.991, 13.665], [3.104, 3.962, 6.814], [1.062, 4.229, 11.853], [5.96, 9.707, 14.775], [0.573, 7.741, 10.743], [7.884, 3.178, 13.695], [0.899, 7.289, 12.323], [2.576, 5.958, 15.066], [7.407, 2.383, 9.663], [4.598, 0.019, 7.336], [3.506, 0.895, 5.034], [0.924, 6.164, 6.709], [7.426, 4.479, 6.091], [9.435, 8.549, 8.408], [2.224, 3.334, 12.618], [6.186, 0.44, 10.927], [1.912, 10.171, 6.639], [0.801, 6.593, 8.278], [9.848, 1.529, 6.042], [10.18, 3.382, 12.106], [7.728, 6.289, 10.964], [3.828, 8.836, 5.474], [2.012, 0.758, 15.756], [4.62, 3.964, 6.147], [4.077, 3.732, 10.797], [3.906, 6.398, 10.233], [10.241, 7.394, 9.333], [3.237, 8.404, 7.992], [3.913, 1.233, 12.024], [7.952, 6.622, 12.528], [0.715, 5.652, 12.553], [4.619, 0.051, 11.143], [7.57, 10.186, 7.291], [6.41, 7.125, 10.663], [2.565, 8.672, 6.518], [6.879, 8.576, 14.075], [9.697, 3.078, 6.449], [3.751, 2.871, 12.165], [4.552, 8.931, 11.551], [4.943, 7.689, 10.465], [2.15, 1.126, 5.918], [9.974, 0.565, 7.355], [9.91, 5.659, 6.325], [6.497, 2.114, 6.678], [3.29, 4.878, 9.89], [7.138, 0.727, 6.108], [7.647, 1.065, 10.563], [8.919, 4.444, 6.797], [8.658, 4.427, 8.415], [4.135, 9.626, 8.621], [7.368, 3.941, 9.285], [5.28, 8.65, 9.191], [9.129, 2.39, 12.973], [6.092, 4.233, 8.293], [8.486, 1.359, 11.906], [2.488, 2.455, 6.813], [8.942, 10.105, 8.173], [6.124, 3.7, 6.75], [1.508, 7.546, 6.035], [8.492, 1.073, 5.263], [7.347, 4.74, 10.679], [8.587, 0.097, 9.674], [8.984, 6.596, 10.0], [3.309, 4.565, 8.279], [6.03, 0.002, 5.162], [0.724, 1.404, 5.185], [1.719, 4.644, 10.407], [3.664, 2.791, 22.148], [5.414, 3.908, 22.429], [0.167, 5.318, 21.947], [5.407, 5.279, 23.898], [3.757, 9.244, 18.119], [7.735, 5.089, 16.459], [7.084, 5.521, 19.828], [7.167, 1.325, 23.538], [7.165, 0.068, 21.956], [8.962, 1.401, 20.04], [1.913, 0.029, 23.91], [3.761, 5.178, 16.512], [7.162, 8.042, 22.139], [5.366, 9.5, 20.333], [1.998, 9.374, 20.195], [0.194, 9.48, 18.342], [1.878, 8.058, 18.484], [3.707, 0.16, 19.844], [0.159, 5.578, 19.814], [5.505, 2.57, 18.056], [3.652, 5.319, 21.947], [8.918, 2.859, 18.591], [8.918, 3.907, 22.432], [8.911, 5.282, 23.899], [3.968, 4.018, 18.358], [5.432, 4.348, 20.396], [8.92, 0.029, 23.908], [5.415, 0.03, 23.912], [5.412, 9.16, 22.439], [3.708, 5.491, 19.838], [3.661, 0.067, 21.955], [5.063, 1.714, 16.228], [0.167, 2.792, 22.149], [3.658, 6.57, 23.532], [1.915, 3.909, 22.435], [0.187, 0.323, 19.855], [0.166, 0.069, 21.951], [0.16, 8.043, 22.142], [5.418, 2.472, 23.958], [1.907, 7.722, 23.962], [2.25, 3.699, 16.585], [5.384, 6.729, 19.432], [5.384, 1.467, 19.779], [3.666, 1.322, 23.538], [4.847, 6.998, 16.154], [7.433, 6.659, 17.784], [7.245, 6.07, 14.883], [1.917, 2.472, 23.966], [5.412, 7.719, 23.96], [8.873, 4.159, 20.263], [5.817, 9.593, 16.395], [7.159, 6.572, 23.528], [0.165, 4.122, 18.404], [7.157, 5.318, 21.943], [5.579, 8.01, 17.772], [8.912, 9.16, 22.435], [0.166, 1.321, 23.539], [1.906, 1.432, 20.033], [7.186, 9.137, 18.466], [8.983, 8.153, 18.521], [7.168, 2.793, 22.145], [8.908, 7.722, 23.959], [8.874, 6.676, 19.951], [2.003, 4.161, 20.208], [1.91, 9.16, 22.436], [3.66, 8.043, 22.148], [0.156, 1.636, 18.04], [0.184, 6.908, 18.133], [1.911, 5.28, 23.909], [8.916, 2.472, 23.965], [8.982, 9.379, 20.264], [0.16, 6.574, 23.532], [6.146, 2.624, 14.605], [4.757, 3.232, 13.379], [10.4, 0.182, 16.082], [0.145, 7.379, 15.553], [1.929, 2.905, 18.55], [7.109, 4.106, 18.354], [0.062, 7.907, 13.591], [1.712, 8.42, 16.315], [3.139, 6.406, 17.986], [3.7, 0.154, 16.415], [10.009, 1.744, 14.182], [9.725, 5.624, 15.819], [7.129, 0.205, 19.797], [0.389, 3.741, 15.34], [8.775, 3.308, 16.517], [3.69, 7.474, 14.212], [2.435, 7.63, 12.691], [7.307, 1.529, 18.137], [5.746, 4.152, 16.131], [5.261, 6.714, 13.274], [9.296, 8.553, 16.353], [3.502, 1.386, 18.113], [1.893, 6.708, 20.077]]}, "structure_after_r2SCAN": {"cell_angstrom": [10.5, 10.5, 29.0], "elements": "O Si O O O Si Si Si Si O O Si O O O O Si O O O O O O Si O Si O O O O O Si O O O O Si O O Si O O Si O Si Si O O O Si Si Si Si O Si Si O Si O O O Si Si O O O O O O O O O O Hf O O O Hf Hf Hf O O O Hf O O O O Hf Hf Hf Hf O Hf Hf O O O O O Hf Hf O O O Hf Hf Hf O O O O O O O Hf O O O O O O O Hf O O Hf Hf Hf O O Hf O O O O Hf O O O O O O Hf Zr O La Zr Zr O O O O Zr O O Zr La O Zr O O O O O O O", "tags": "10011101111111000001100011010111011110101011100001010001110100000111000122221112212121111111212211222121222122221112111221121212211122112211221211111111111111111111111", "positions_angstrom": [[6.74, 0.863, 13.844], [4.524, 10.298, 5.698], [1.972, 4.996, 6.244], [3.736, 0.132, 9.798], [4.694, 9.685, 14.236], [7.116, 7.156, 13.493], [3.104, 3.962, 6.814], [1.204, 4.377, 11.74], [6.356, 9.898, 14.381], [0.649, 7.81, 10.677], [8.196, 3.411, 13.544], [1.1, 7.392, 12.223], [2.901, 6.114, 14.895], [7.435, 2.39, 9.612], [4.598, 0.019, 7.336], [3.506, 0.895, 5.034], [0.924, 6.164, 6.709], [7.426, 4.479, 6.091], [9.435, 8.549, 8.408], [2.337, 3.46, 12.549], [6.267, 0.509, 10.93], [1.912, 10.171, 6.639], [0.801, 6.593, 8.278], [9.848, 1.529, 6.042], [10.33, 3.525, 11.826], [7.847, 6.286, 10.875], [3.828, 8.836, 5.474], [2.541, 0.997, 15.428], [4.62, 3.964, 6.147], [4.179, 3.756, 10.709], [4.126, 6.425, 10.176], [10.29, 7.418, 9.305], [3.237, 8.404, 7.992], [3.994, 1.313, 11.984], [8.191, 6.6, 12.404], [0.878, 5.758, 12.528], [4.706, 0.105, 11.131], [7.57, 10.186, 7.291], [6.621, 7.256, 10.571], [2.565, 8.672, 6.518], [7.224, 8.784, 13.607], [9.697, 3.078, 6.449], [3.859, 2.95, 12.098], [4.715, 8.974, 11.518], [5.119, 7.744, 10.423], [2.15, 1.126, 5.918], [9.974, 0.565, 7.355], [9.91, 5.659, 6.325], [6.497, 2.114, 6.678], [3.44, 4.95, 9.846], [7.138, 0.727, 6.108], [7.727, 1.113, 10.547], [8.919, 4.444, 6.797], [8.658, 4.427, 8.415], [4.135, 9.626, 8.621], [7.369, 3.946, 9.27], [5.337, 8.688, 9.122], [9.377, 2.56, 12.797], [6.092, 4.233, 8.293], [8.646, 1.501, 11.811], [2.488, 2.455, 6.813], [8.942, 10.105, 8.173], [6.124, 3.7, 6.75], [1.508, 7.546, 6.035], [8.492, 1.073, 5.263], [7.33, 4.769, 10.646], [8.62, 0.097, 9.673], [9.11, 6.514, 9.922], [3.309, 4.565, 8.279], [6.03, 0.002, 5.162], [0.724, 1.404, 5.185], [1.875, 4.836, 10.351], [4.294, 3.07, 21.815], [6.044, 4.186, 22.097], [0.797, 5.596, 21.615], [6.037, 5.557, 23.566], [4.367, 9.4, 17.815], [8.289, 5.244, 16.145], [7.697, 5.764, 19.485], [7.797, 1.603, 23.206], [7.794, 0.346, 21.624], [9.58, 1.642, 19.728], [2.543, 0.307, 23.578], [4.266, 5.335, 16.222], [7.791, 8.32, 21.807], [5.999, 9.747, 20.008], [2.62, 9.632, 19.871], [0.842, 9.674, 18.029], [2.502, 8.281, 18.184], [4.328, 0.373, 19.53], [0.788, 5.808, 19.474], [6.104, 2.773, 17.738], [4.282, 5.597, 21.615], [9.537, 3.078, 18.283], [9.547, 4.185, 22.1], [9.54, 5.56, 23.567], [4.561, 4.198, 18.06], [6.055, 4.609, 20.06], [9.549, 0.307, 23.576], [6.044, 0.308, 23.58], [6.041, 9.438, 22.107], [4.313, 5.713, 19.516], [4.291, 0.346, 21.623], [5.599, 1.841, 15.979], [0.796, 3.07, 21.817], [4.287, 6.848, 23.2], [2.544, 4.187, 22.103], [0.811, 0.557, 19.525], [0.796, 0.348, 21.619], [0.79, 8.322, 21.81], [6.048, 2.75, 23.626], [2.536, 8.0, 23.63], [2.856, 3.795, 16.271], [5.951, 6.958, 19.052], [5.98, 1.703, 19.448], [4.295, 1.601, 23.206], [5.244, 7.2, 15.896], [8.03, 6.846, 17.492], [7.612, 6.455, 14.816], [2.547, 2.75, 23.633], [6.042, 7.998, 23.628], [9.486, 4.417, 19.919], [6.379, 9.748, 16.0], [7.789, 6.85, 23.196], [0.79, 4.335, 18.071], [7.787, 5.596, 21.611], [6.229, 8.196, 17.388], [9.542, 9.438, 22.103], [0.796, 1.599, 23.207], [2.505, 1.689, 19.762], [7.801, 9.372, 18.121], [9.591, 8.393, 18.221], [7.798, 3.071, 21.812], [9.537, 8.0, 23.627], [9.511, 6.917, 19.625], [2.604, 4.425, 19.889], [2.54, 9.438, 22.103], [4.29, 8.321, 21.816], [0.768, 1.836, 17.733], [0.805, 7.12, 17.753], [2.541, 5.558, 23.577], [9.545, 2.751, 23.633], [9.598, 9.635, 19.926], [0.79, 6.852, 23.2], [6.432, 2.793, 14.318], [4.886, 3.388, 13.257], [10.93, 0.394, 15.739], [0.707, 7.526, 15.398], [2.538, 3.101, 18.26], [7.707, 4.315, 18.031], [0.362, 8.105, 13.481], [2.399, 8.641, 15.923], [3.596, 6.504, 17.696], [4.179, 0.289, 16.127], [10.356, 1.932, 13.927], [10.204, 5.804, 15.508], [7.746, 0.44, 19.464], [0.97, 3.938, 15.077], [9.388, 3.479, 16.235], [3.95, 7.693, 14.044], [2.666, 7.672, 12.516], [7.912, 1.745, 17.818], [6.26, 4.303, 15.847], [5.538, 6.838, 13.178], [9.875, 8.774, 16.105], [4.036, 1.537, 17.812], [2.476, 6.993, 19.788]]}, "run_times": ["melt and quench of 2 cells with the learned potential PET-MAD, 64 runs (167 atoms): 2,457 to 5,868 s each on 4 vCPUs (AMD EPYC, Intel Xeon).", "r²SCAN relaxation, 128 runs (167 atoms): 83 to 925 s each on 16 vCPUs (AMD EPYC, Intel Xeon).", "HSE06 single point, 4 runs (167 atoms): 431 to 597 s each on 16 vCPUs (AMD EPYC)."]}